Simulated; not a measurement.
{"formula": "TiBe12", "space_group": "I4/mmm", "property": "relaxed structure and ground state", "method": {"name": "HSEsol", "program": "dft", "in_general": "The crystal is relaxed with density functional theory in a plane-wave PAW code, using HSEsol, a hybrid of PBEsol with a quarter of exact exchange at short range, with spin. DFT starts from a learned potential's guess (PET-MAD or PET-OMat) where that lies near the starting structure, and from the starting structure too where the guess goes far. A few collinear magnetic orders are tried wherever a moment survives, and the relaxation keeps the starting symmetry unless such an order lowers it. All this is at 0 K, for perfectly ordered crystals, without zero-point energy, spin–orbit coupling, a Hubbard U or long-range dispersion forces. Here r²SCAN relaxes each crystal first and searches its magnetic orders. HSEsol then relaxes it again on a coarser k-mesh, and its energy is corrected to the usual mesh by the change that r²SCAN shows between the two. In HSE06, where we tested it, that leaves an error of about 2 meV per atom in an insulator, and up to 20 in a metal. Where both functionals give a crystal no moments and a gap of over 0.15 eV, and r²SCAN shows that the coarser mesh displaces its structure, that is corrected in the same way.", "caveats": ["HSEsol keeps HSE06's screening length, which HSE06's authors chose partly by its agreement with 13 solids' measured band gaps."]}, "notes": ["HSEsol began from r²SCAN's result, and ran on a coarser k-mesh. Its energy is corrected to the usual mesh by the change that r²SCAN shows between the two, which in a metal leaves it uncertain by 5 to 20 meV per atom."], "structure": {"cell": {"a": 7.291, "c": 4.112}, "sites": [["Ti", "2a", 0, 0, 0], ["Be", "8f", 0.25, 0.25, 0.25], ["Be", "8i", 0.3507, 0, 0], ["Be", "8j", 0.2835, 0.5, 0]], "relaxed_in": "HSEsol", "starting_structure": "a calculated one from the Materials Project", "before_relaxation": {"space_group": "I4/mmm", "cell": {"a": 7.325, "c": 4.164}, "sites": [["Ti", "2a", 0, 0, 0], ["Be", "8f", 0.25, 0.25, 0.25], ["Be", "8i", 0.3508, 0, 0], ["Be", "8j", 0.2829, 0.5, 0]]}}, "values": {"volume_Å3_per_atom": 8.41, "density_g_per_cm3": 2.37, "formation_energy_eV_per_atom": -0.151, "band_gap_eV": 0.0, "magnetic_order": "none"}, "notes_on_the_results": {"notes": ["Relaxed TiBe₁₂: space group I4/mmm, 13 atoms in the primitive cell, 8.41 Å³ per atom, 2.37 g/cm³", "Neighbours: Ti has 20 Be (4 at 2.56, 8 at 2.59 and 8 at 2.78 Å). Be1 has 10 Be (2 at 2.06, 4 at 2.11 and 4 at 2.22 Å) and 2 Ti at 2.78 Å [icosahedron]. Be2 has 13 Be at 2.18 to 2.57 Å and 1 Ti at 2.56 Å. Be3 has 10 Be at 2.11 to 2.34 Å and 2 Ti at 2.59 Å [distorted icosahedron].", "Formation energy: −0.151 eV per atom, from ω-Ti (space group P6/mmm, ferrimagnetic in the lowest state that our search found in HSEsol, unlike the real metal; HSEsol puts this form 27 meV per atom lower than hcp Ti) and hcp Be (space group P6_3/mmc).", "Magnetism: no moments. No lower state with moments came from a search in r²SCAN, or from a start with high spins in HSEsol.", "r²SCAN had relaxed the crystal to 8.56 Å³ per atom.", "Band gap (HSEsol): none, so it is a metal."]}, "run_times": {"this_calculation": ["r²SCAN single point, 8 runs (13 atoms): from 6 s (320 k-points, light settings) to 26 s (768 k-points) on 4 vCPUs, summing to 98 s.", "r²SCAN single point, 3 runs (26 atoms, spin-polarised, light settings): from 5 s (160 k-points) to 10 s (180 k-points) on 16 vCPUs (AMD EPYC), summing to 22 s.", "r²SCAN relaxation, 2 runs (13 atoms, 6 steps): 6 s (360 k-points) and 8 s (768 k-points) on 16 vCPUs (AMD EPYC).", "HSEsol single point, 3 runs (13 atoms, 6×6×6 k-mesh): from 22 s to 1.8 min (spin-polarised) on 16 vCPUs, summing to 2.9 min.", "HSEsol relaxation (13 atoms, 6×6×6 k-mesh, 5 steps): 77 s on 16 vCPUs (AMD EPYC).", "Together these used 83 vCPU-minutes."]}}